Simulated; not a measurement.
{"formula": "NiO2", "space_group": "P-3m1", "property": "Seebeck coefficient against doping and temperature", "of": {"carriers": "electrons"}, "method": {"name": "Boltzmann equation at a constant relaxation time, on r²SCAN+U's bands with spin–orbit coupling and without rVV10", "program": "The DFT code and BoltzTraP2 26.3.1"}, "notes": ["BoltzTraP2 interpolated the bands from 387 k-points that symmetry leaves distinct, and misses further points near the edges by about 1 meV.", "Each mass is that of one parabolic band with as many electrons and the same conductivity or Seebeck coefficient. Those are of the electrons alone, and count the undoped crystal's own among them.", "The values without an axis are for grains of all orientations side by side.", "While one sign of carrier conducts, the coefficient depends on how the relaxation time changes with energy, and not on its length. The second set of values has scattering in proportion to the density of states, which in doped crystals missed measurements by more, nearly always falling short, and sometimes had the wrong sign.", "Doping only moves the Fermi level in the static crystal's bands, which is crude at 10²¹ per cm³. Phonon drag and polarons are left out, and whether the crystal can be so doped or so heated isn't calculated.", "The remaining notes are on the crystal's structure and ground state.", "In a compound of low-spin Fe, Co or Ni without moments, the gap in r²SCAN+U+rVV10 can be too wide as well as too narrow."], "caution": "Some of these results are doubtful; see the notes after them.", "structure": {"cell": {"a": 2.77, "c": 4.35}, "sites": [["Ni", "1a", 0, 0, 0], ["O", "2d", "1/3", "2/3", 0.2171]], "relaxed_in": "r²SCAN+U+rVV10 (U = 2.4 eV on Ni)", "starting_structure": "a calculated one from the Materials Project"}, "values": {"net_doping_per_cm3": [1e+18, 1e+19, 1e+20, 1e+21], "seebeck_coefficient_microvolt_per_K": {"300 K": [-633, -436, -243, -89], "600 K": [-732, -534, -337, -159], "900 K": [-783, -596, -399, -213]}, "seebeck_coefficient_with_scattering_by_density_of_states_microvolt_per_K": {"300 K": [-576, -378, -190, -48], "600 K": [-666, -468, -273, -96], "900 K": [-716, -522, -325, -138]}, "seebeck_coefficient_by_axis_microvolt_per_K": {"a": {"300 K": [-634, -436, -243, -89], "600 K": [-732, -534, -338, -159], "900 K": [-783, -596, -399, -212]}, "c": {"300 K": [-633, -435, -243, -89], "600 K": [-731, -533, -337, -160], "900 K": [-783, -597, -400, -214]}}, "conductivity_over_relaxation_time_1e18_per_ohm_m_s": {"300 K": [0.031, 0.31, 3.1, 27], "600 K": [0.027, 0.27, 2.7, 25], "900 K": [0.024, 0.23, 2.3, 22]}, "conductivity_over_relaxation_time_by_axis_1e18_per_ohm_m_s": {"a": {"300 K": [0.036, 0.36, 3.5, 31], "600 K": [0.031, 0.31, 3.1, 28], "900 K": [0.027, 0.27, 2.6, 25]}, "c": {"300 K": [0.022, 0.22, 2.2, 19], "600 K": [0.019, 0.19, 1.9, 18], "900 K": [0.017, 0.17, 1.6, 15]}}, "undoped_seebeck_coefficient_microvolt_per_K": {"900 K": -403}, "undoped_seebeck_coefficient_with_scattering_by_density_of_states_microvolt_per_K": {"900 K": -690}, "undoped_seebeck_coefficient_by_axis_microvolt_per_K": {"a": {"900 K": -416}, "c": {"900 K": -364}}, "undoped_conductivity_over_relaxation_time_1e18_per_ohm_m_s": {"900 K": 0.0038}, "undoped_conductivity_over_relaxation_time_by_axis_1e18_per_ohm_m_s": {"a": {"900 K": 0.0043}, "c": {"900 K": 0.0028}}, "undoped_carriers_of_each_sign_per_cm3": {"900 K": 1.2e+17}, "fermi_level_above_the_conduction_band_bottom_eV": {"300 K": [-0.13, -0.07, 0.0, 0.11], "600 K": [-0.31, -0.19, -0.07, 0.08], "900 K": [-0.52, -0.35, -0.17, 0.03]}, "conductivity_mass_in_electron_masses": {"300 K": [0.9, 0.91, 0.92, 1.0], "600 K": [1.0, 1.0, 1.0, 1.1], "900 K": [1.2, 1.2, 1.2, 1.3]}, "seebeck_mass_in_electron_masses": {"300 K": [3.0, 3.0, 3.0, 3.2], "600 K": [3.2, 3.2, 3.2, 3.3], "900 K": [3.4, 3.4, 3.5, 3.6]}, "highest_power_factor_over_relaxation_time_1e10_W_per_m_K2_s": {"300 K": 24, "600 K": 63, "900 K": 98}, "doping_at_that_power_factor_per_cm3": {"300 K": 4e+20, "600 K": 1e+21, "900 K": 1e+21}, "seebeck_coefficient_at_that_power_factor_microvolt_per_K": {"300 K": -134, "600 K": -159, "900 K": -213}, "gap_of_these_bands_eV": 1.5}, "ground_state": {"method": "r²SCAN+U+rVV10", "program": "dft", "energy_above_hull_meV_per_atom": 156, "magnetic_order": "none"}, "notes_on_the_results": {"notes": ["The undoped crystal's own electrons and holes change the coefficient by 10 μV/K or more up to 10¹⁸ per cm³ at 900 K, and the second set's often at heavier doping and lower temperature too. Those values hang on the gap, and on giving electrons and holes the same relaxation time. HSE06 gives these bands a gap of 2.49 eV.", "The bands have a gap of 1.50 eV, against a gap of 1.50 eV without spin–orbit coupling.", "Within 0.3 eV of their bottom, the conduction bands have minima at a point near k = (0, 0.29, 0.31) (6 valleys). Here k is in the reciprocal axes of the conventional cell. Valleys with a barrier of under 15 meV between them count as one.", "The undoped values hang on the gap, and the coefficient above all on the assumption that electrons and holes have the same relaxation time. At 300 and 600 K the gap is too wide for the sums to give them.", "The highest power factor is sought among the dopings of 10¹⁷ to 10²¹ per cm³ that give the coefficient the carriers' own sign, and leave the Fermi level within 0.5 eV of the gap. At 600 and 900 K it is still rising at one of those limits."], "on_the_method": {"known_error": "In our only tests with gaps over 1 eV in r²SCAN, on three oxides and TiCoSb, whose gaps reach 2.2 eV, it fell short of all 14 measured coefficients, typically by a third."}}, "run_times": {"this_property": ["r²SCAN+U single point, 2 runs (3 atoms): 4 s (384 k-points) and 5 s (1,521 k-points) on 4 vCPUs (AMD EPYC).", "r²SCAN+U single point with band energies, 3 runs (3 atoms, 1,521 k-points): from 5 s (bands at 37 k-points) to 6 s (bands at 256 k-points) on 4 vCPUs (AMD EPYC), summing to 16 s.", "r²SCAN+U+SOC single point with band energies, 2 runs (3 atoms, 384 k-points): 17 s (bands at 161 k-points) and 20 s (bands at 266 k-points) on 4 vCPUs (AMD EPYC).", "BoltzTraP2, band interpolation and Boltzmann transport (3 atoms, 6 bands, 387 irreducible k-points): 14 s on 4 vCPUs (Intel Xeon).", "BoltzTraP2, band interpolation and search for valleys (3 atoms, 6 bands, 387 irreducible k-points): 4 s on 4 vCPUs (Intel Xeon).", "Together these used 5.3 vCPU-minutes."]}}